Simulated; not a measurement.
{"material": "YPt3", "space_group": "Pm-3m (221)", "method": "Plane-wave PAW DFT in our DFT code, on a perfect, fully ordered crystal, which may really be disordered, or stable only at another pressure or temperature. The main method, r²SCAN, relaxed it at 0 K within its space group, and searched its primitive cell for a lower electronic or magnetic state. Its Fermi surface is in r²SCAN, PBEsol, LAK (the meta-GGA of Lebeda, Aschebrock and Kümmel), HSE06 and r²SCAN with spin–orbit coupling, all from that structure and any moments, with no further search. Spin–orbit coupling is left out unless it's named. The interpolated bands were cut into sheets at a row of energies, for a thermal mean at 295 K, and Chambers's formula was summed over the electrons' semiclassical orbits on them, without magnetic breakdown. Except in any section on phonons, the scattering isn't calculated. Every state is assumed to have either the same mean free path λ or the same relaxation time, whose size then cancels from the weak-field Hall coefficient. In r²SCAN, PBEsol, LAK and r²SCAN with spin–orbit coupling the sheets are the program's coarser ones, since the run with the usual ones failed. The Hall tensors for assumed scattering in r²SCAN, PBEsol, LAK and r²SCAN with spin–orbit coupling, at 295 K, and any bands' parts of them, come instead from further runs, in which our own code summed the weak-field limit of Chambers's formula over the sheets' triangles, with no orbits. Those sheets were cut at the usual accuracy, though in r²SCAN, PBEsol, LAK and r²SCAN with spin–orbit coupling without the program's optional refinement.", "definitions": "The Hall tensor R is that of E = (R B) × J, and is negative for electrons. Its mean is a third of its trace. The Hall density is 1/|eR|, from that mean, and counts the carriers only for a single round pocket. ρλ is the resistivity times an equal path, and its mean is that of the mean conductivity. The Hall mobility is the size of the mean R over the mean resistivity, so in an anisotropic metal it mixes directions. It's left out where the anisotropy is extreme, or puts it above the mobility for every choice of axes. The ballistic conductance is per area of the named plane. x lies along a, y in the plane of a and b, and z at right angles to both.", "tests": "Our tests, as shares of a Hall tensor's largest component (or of 0.5e-10 m³/C, if that is more), for assumed scattering: in the main method, finer meshes and sheets moved about 4,000 metals' tensors at 0 K by a median 0.3%, about one in 100 by over 10%, and the worst by 56%. Our own sum over the triangles stands in for the orbits where the usual sheets failed, where ρλ differs over tenfold between directions, or where the tensors at 0 and 295 K lie very far apart. In PBEsol, VASP with BoltzTraP2 repeated 131 cells of up to 8 atoms within a median 2.5% for equal paths and 5% for equal times, though a tenth were over about 20% off, and the worst 73%. The finer settings moved the mean transverse magnetoresistance at 100 T nm by a median 0.3% of itself and up to 20%, where it's over 0.001%. HSE06's k-mesh is twice as coarse as the others', and neither it nor the phonons' meshes were tested.", "lab_check": "Our Hall coefficients missed their lab check, which was fixed beforehand for equal paths. In 15 nonmagnetic compounds at room temperature, two of them silicides and none an aluminide, the main method's differed from the measured ones by a median 59%, with one sign wrong, and 5 of 14 elements' signs were wrong too. For equal times the compounds' differed by 57%, with no sign wrong. With the phonons' own scattering they differed by 39%, with no sign wrong, in the 14 that gave a value. Most of the measurements are of films or were read off figures, and three doubtful ones were left out. Other studies of three of our worst misses, which we looked for only afterwards, differ from those used by up to tenfold and lie nearer to ours, so these figures may overstate our errors up to twofold.", "series": ["The Pt–Y system: Hall coefficients", "Crystals in Pm-3m with 3 Pt and 1 X in the primitive cell: Hall coefficients", "Crystals in Pm-3m with 1 Y and 3 X in the primitive cell: Hall coefficients"], "doubts": ["Some of these results are doubtful; see the notes after them."], "with_the_phonons'_scattering": {"method": "The linearised Boltzmann equation was solved at 295 K, at each functional's own 0 K lattice and without spin–orbit coupling, with harmonic phonons and their couplings from density-functional perturbation theory. It leaves out thermal expansion, anharmonicity, defects and all other scattering. The mean free path is ρλ over the resistivity, averaged over three axes.", "by_method": {"r²SCAN": {"Hall_coefficient_1e-10_m3_C": 2.59, "resistivity_uohm_cm": 14.2, "mean_free_path_nm": 7.66, "Hall_mobility_cm2_V_s": 18.0, "cell_lengths_A": [4.097, 4.097, 4.097]}, "PBEsol": {"Hall_coefficient_1e-10_m3_C": 2.81, "resistivity_uohm_cm": 13.8, "mean_free_path_nm": 7.53, "Hall_mobility_cm2_V_s": 20.0, "cell_lengths_A": [4.063, 4.063, 4.063]}, "RPBE": {"Hall_coefficient_1e-10_m3_C": 2.65, "resistivity_uohm_cm": 16.0, "mean_free_path_nm": 6.93, "Hall_mobility_cm2_V_s": 17.0, "cell_lengths_A": [4.153, 4.153, 4.153]}}, "the_resistivity's_lab_check": "This method missed its lab check. At room temperature the main method differed from the measured phonon-limited resistivities of 10 compounds by a factor of 1.6 on average (7 too low). Studies of one compound can differ by 70%. It differed from 16 less certain values, most of which include defects' resistance, by a factor of 1.9 on average (15 too low)."}, "Hall_coefficient_at_295_K_for_assumed_scattering_1e-10_m3_C": {"r²SCAN": {"equal_mean_free_paths": 3.04, "equal_relaxation_times": 2.19}, "PBEsol": {"equal_mean_free_paths": 3.22, "equal_relaxation_times": 2.42}, "LAK": {"equal_mean_free_paths": 2.99, "equal_relaxation_times": 2.1}, "HSE06": {"equal_mean_free_paths": 2.71, "equal_relaxation_times": 2.03}, "r²SCAN with spin–orbit coupling": {"equal_mean_free_paths": 2.98, "equal_relaxation_times": 2.2}}, "its_mean_for_equal_paths": {"sign": "All 5 methods with a value have it positive, though they share that assumption.", "range_across_methods_1e-10_m3_C": 0.51, "as_percent_of_their_mean_size": 17.0}, "from_that_mean": {"r²SCAN": {"sign": "as of holes", "Hall_density_1e22_per_cm3": 2.05, "Hall_density_per_atom": 0.353, "Hall_mobility_for_each_nm_of_path_cm2_V_s": 2.79}, "PBEsol": {"sign": "as of holes", "Hall_density_1e22_per_cm3": 1.94, "Hall_density_per_atom": 0.333, "Hall_mobility_for_each_nm_of_path_cm2_V_s": 3.03}, "LAK": {"sign": "as of holes", "Hall_density_1e22_per_cm3": 2.09, "Hall_density_per_atom": 0.359, "Hall_mobility_for_each_nm_of_path_cm2_V_s": 2.73}, "HSE06": {"sign": "as of holes", "Hall_density_1e22_per_cm3": 2.31, "Hall_density_per_atom": 0.396, "Hall_mobility_for_each_nm_of_path_cm2_V_s": 2.32}, "r²SCAN with spin–orbit coupling": {"sign": "as of holes", "Hall_density_1e22_per_cm3": 2.09, "Hall_density_per_atom": 0.36, "Hall_mobility_for_each_nm_of_path_cm2_V_s": 2.67}}, "by_band_in_r²SCAN_for_equal_paths": {"about": "The bands near the Fermi level, upwards in energy, but for those with next to no part. Two that a screw axis sticks together on a face of the zone count as one.", "bands": [{"percent_of_the_conductivity": 0.0, "part_of_the_mean_Hall_coefficient_1e-10_m3_C": 0.006}, {"percent_of_the_conductivity": 2.1, "part_of_the_mean_Hall_coefficient_1e-10_m3_C": 0.235}, {"percent_of_the_conductivity": 2.4, "part_of_the_mean_Hall_coefficient_1e-10_m3_C": 0.249}, {"percent_of_the_conductivity": 33.7, "part_of_the_mean_Hall_coefficient_1e-10_m3_C": 1.52}, {"percent_of_the_conductivity": 61.7, "part_of_the_mean_Hall_coefficient_1e-10_m3_C": 1.03}]}, "magnetoresistance": {"about": "The rise of the resistivity in a field, in % and to no finer than 0.001, for equal paths. It depends only on the field times the path. A mean is over fields and currents along x, y and z. These values have no lab check.", "transverse_mean": {"r²SCAN": {"100 T nm": 0.88, "1000 T nm": 25.0}, "PBEsol": {"100 T nm": 0.88, "1000 T nm": 26.0}, "LAK": {"100 T nm": 0.92, "1000 T nm": 26.0}, "HSE06": {"100 T nm": 0.99, "1000 T nm": 24.0}, "r²SCAN with spin–orbit coupling": {"100 T nm": 0.74, "1000 T nm": 24.0}}, "longitudinal_mean": {"r²SCAN": {"100 T nm": 0.56, "1000 T nm": 25.0}, "PBEsol": {"100 T nm": 0.63, "1000 T nm": 27.0}, "LAK": {"100 T nm": 0.55, "1000 T nm": 24.0}, "HSE06": {"100 T nm": 0.52, "1000 T nm": 19.0}, "r²SCAN with spin–orbit coupling": {"100 T nm": 0.48, "1000 T nm": 23.0}}}, "Fermi_surface": {"r²SCAN": {"rho_lambda_1e-16_ohm_m2": 10.9, "mean_speed_1e5_m_s": 5.63, "ballistic_conductance_1e15_S_m2": {"(001)": 0.663, "(110)": 0.685, "(111)": 0.716}}, "PBEsol": {"rho_lambda_1e-16_ohm_m2": 10.6, "mean_speed_1e5_m_s": 5.17, "ballistic_conductance_1e15_S_m2": {"(001)": 0.681, "(110)": 0.701, "(111)": 0.732}}, "LAK": {"rho_lambda_1e-16_ohm_m2": 10.9, "mean_speed_1e5_m_s": 5.82, "ballistic_conductance_1e15_S_m2": {"(001)": 0.658, "(110)": 0.681, "(111)": 0.711}}, "HSE06": {"rho_lambda_1e-16_ohm_m2": 11.6, "mean_speed_1e5_m_s": 6.92, "ballistic_conductance_1e15_S_m2": {"(001)": 0.607, "(110)": 0.644, "(111)": 0.673}}, "r²SCAN with spin–orbit coupling": {"rho_lambda_1e-16_ohm_m2": 11.2, "mean_speed_1e5_m_s": 4.67, "ballistic_conductance_1e15_S_m2": {"(001)": 0.644, "(110)": 0.67, "(111)": 0.693}}}, "at_0_K": {"Hall_coefficient_1e-10_m3_C": {"r²SCAN": {"equal_mean_free_paths": 3.05, "equal_relaxation_times": 2.17}}, "largest_change_of_a_component_with_finer_meshes_and_sheets_in_r²SCAN": {"equal_mean_free_paths": {"1e-10_m3_C": 0.007, "percent_of_the_largest_component": 0.2}, "equal_relaxation_times": {"1e-10_m3_C": 0.006, "percent_of_the_largest_component": 0.3}}}, "copper_calculated_likewise": {"Hall_coefficient_at_295_K_1e-10_m3_C": {"with_the_phonons'_scattering": {"r²SCAN": -0.399, "PBEsol": -0.389, "RPBE": -0.477}, "equal_mean_free_paths": {"r²SCAN": -0.357, "PBEsol": -0.358, "LAK": -0.35, "HSE06": -0.375}, "equal_relaxation_times": {"r²SCAN": -0.452, "PBEsol": -0.453, "LAK": -0.444, "HSE06": -0.472}}, "transverse_magnetoresistance_at_100_T_nm_percent": {"r²SCAN": 0.027, "PBEsol": 0.027, "LAK": 0.027, "HSE06": 0.028}}, "structure_in_r²SCAN": {"conventional_cell": {"lengths_A": [4.0966, 4.0966, 4.0966], "angles_deg": [90.0, 90.0, 90.0]}, "primitive_vectors_A": [[4.0966, 0.0, 0.0], [0.0, 4.0966, 0.0], [0.0, 0.0, 4.0966]], "fractional_sites": [["Y", 0.0, 0.0, 0.0], ["Pt", 0.0, 0.5, 0.5], ["Pt", 0.5, 0.0, 0.5], ["Pt", 0.5, 0.5, 0.0]]}, "notes_on_the_results": {"doubts": ["In HSE06 the program warned of a possible lower state, with a gap or unpaired spins, though true metals can get that warning too. None was searched for."]}, "run_times": ["r²SCAN relaxation of the crystal, with a search for lower electronic states, in our DFT code (4 atoms): 28 s on 32 vCPUs (AMD EPYC).", "r²SCAN Fermi sheets at 295 K, with their orbits in a magnetic field, in our DFT code, in which at least one calculation stopped for want of memory: 31 s on 16 vCPUs (AMD EPYC).", "r²SCAN Fermi sheets at 295 K, with their orbits in a magnetic field, in our DFT code (4 atoms): 125 s on 16 vCPUs (AMD EPYC 9755).", "r²SCAN Fermi sheets at 0 K, with their orbits in a magnetic field, in our DFT code, 2 runs (4 atoms): 39 to 97 s each on 16 vCPUs (AMD EPYC 9755, Intel Xeon).", "PBEsol Fermi sheets at 295 K, with their orbits in a magnetic field, in our DFT code, in which at least one calculation stopped for want of memory: 44 s on 16 vCPUs (Intel Xeon).", "PBEsol Fermi sheets at 295 K, with their orbits in a magnetic field, in our DFT code (4 atoms): 49 s on 16 vCPUs (AMD EPYC 9755).", "LAK Fermi sheets at 295 K, with their orbits in a magnetic field, in our DFT code, in which at least one calculation stopped for want of memory: 93 s on 16 vCPUs (Intel Xeon).", "LAK Fermi sheets at 295 K, with their orbits in a magnetic field, in our DFT code (4 atoms): 48 s on 16 vCPUs (AMD EPYC 9755).", "HSE06 Fermi sheets at 295 K, with their orbits in a magnetic field, in our DFT code (4 atoms): 114 s on 16 vCPUs (AMD EPYC).", "r²SCAN with spin–orbit coupling Fermi sheets at 295 K, with their orbits in a magnetic field, in our DFT code, in which at least one calculation stopped for want of memory: 31 s on 16 vCPUs (Intel Xeon).", "r²SCAN with spin–orbit coupling Fermi sheets at 295 K, with their orbits in a magnetic field, in our DFT code (4 atoms): 53 s on 16 vCPUs (AMD EPYC 9755).", "r²SCAN phonons and their Hall coefficient, in our DFT code (4 atoms): 1,356 s on 32 vCPUs (Intel Xeon).", "PBEsol relaxation of the crystal, with a search for lower electronic states, in our DFT code (4 atoms): 12 s on 32 vCPUs (AMD EPYC).", "PBEsol phonons and their Hall coefficient, in our DFT code (4 atoms): 614 s on 32 vCPUs (AMD EPYC 9755).", "RPBE relaxation of the crystal, with a search for lower electronic states, in our DFT code (4 atoms): 23 s on 32 vCPUs (AMD EPYC 9755).", "RPBE phonons and their Hall coefficient, in our DFT code (4 atoms): 608 s on 32 vCPUs (AMD EPYC 9755).", "r²SCAN Fermi sheets at 295 K, for the sum over their triangles, in our DFT code (4 atoms): 23 s on 16 vCPUs (AMD EPYC).", "PBEsol Fermi sheets at 295 K, for the sum over their triangles, in our DFT code (4 atoms): 24 s on 16 vCPUs (AMD EPYC).", "LAK Fermi sheets at 295 K, for the sum over their triangles, in our DFT code (4 atoms): 24 s on 16 vCPUs (Intel Xeon).", "r²SCAN with spin–orbit coupling Fermi sheets at 295 K, for the sum over their triangles, in our DFT code (4 atoms): 37 s on 16 vCPUs (AMD EPYC)."]}